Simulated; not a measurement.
{"formula": "Sr2CaMoO6", "space_group": "Pmmn", "property": "phonon spectrum", "method": {"name": "harmonic phonons by finite displacements in r²SCAN", "program": "Our DFT code for the forces and phonopy 4.13 for the interpolation, with our own scripts for the force constants and sums", "known_error": "In our tests of r²SCAN, 11 of 136 crystals with a measured structure had an imaginary mode, and in 7 crystals whose lowest mode was at 20i to 73i cm⁻¹, VASP's lay within 9 cm⁻¹ of it."}, "notes": ["The force constants are from frozen waves at 8 distinct wavevectors, on a superlattice that is at least 11 Å across.", "The LO–TO splitting is from Born charges and ε∞ found by perturbation theory in our DFT code with r²SCAN.", "The optical frequencies at Γ are without the shift of the longitudinal modes.", "The zone's boundary is listed only where a wave doubles the cell.", "The dispersion's lines are in the reciprocal axes of the conventional cell, and run from Γ up to the wave that doubles the primitive cell. A point with * is interpolated, which is least sure for the lowest branches, and can make a real mode imaginary. At ζ = 0 the longitudinal modes have their shift for that direction.", "A negative frequency is an imaginary one.", "Wavevectors q are in the reciprocal axes of the conventional cell.", "The remaining notes are on the crystal's structure and ground state.", "A real form can lie above another if it is made at high pressure or temperature. DFT can also misrank two forms, as r²SCAN puts rutile above anatase, and hcp Co above bcc.", "The gap in r²SCAN is typically 20 to 30% too narrow, by our tests."], "caution": "Some of these results are doubtful; see the notes after them.", "structure": {"origin_choice": 2, "cell": {"a": 5.759, "b": 8.22, "c": 6.008}, "sites": [["Sr", "4e", 0.25, 0.0132, 0.2032], ["Ca", "2a", 0.25, 0.25, 0.7278], ["Mo", "2b", 0.25, 0.75, 0.7586], ["O", "4e", 0.25, 0.5188, 0.7787], ["O", "4f", 0.5058, 0.25, 0.4444], ["O", "4f", 0.5202, 0.25, 0.9977]], "relaxed_in": "r²SCAN", "starting_structure": "a calculated one from the Materials Project"}, "values": {"has_imaginary_modes": true, "most_imaginary_frequency_cm-1": -163, "most_imaginary_at": "Γ", "highest_frequency_cm-1": 848, "optical_frequencies_at_gamma_cm-1": [-163, -148, -141, -113, 7, 18, 41, 60, 63, 76, 88, 89, 91, 98, 100, 102, 105, 120, 123, 147, 149, 156, 162, 174, 180, 205, 209, 230, 240, 263, 268, 278, 278, 325, 344, 345, 360, 371, 385, 388, 395, 410, 411, 434, 458, 540, 552, 554, 607, 624, 638, 651, 656, 657, 742, 833, 844], "highest_longitudinal_frequency_at_gamma_cm-1": 846, "frequencies_at_zone_boundary_cm-1": {"q = (0, 1/2, 0)": [-144, -144, -105, -105, 17, 17, 34, 34, 60, 60, 63, 63, 78, 78, 90, 90, 102, 102, 115, 115, 129, 129, 134, 134, 178, 178, 181, 181, 208, 208, 240, 240, 270, 270, 296, 296, 335, 335, 354, 354, 380, 380, 396, 396, 423, 423, 440, 440, 547, 547, 574, 574, 646, 646, 656, 656, 771, 771, 839, 839], "q = (0, 0, 1/2)": [-135, -98, -97, -85, -40, 14, 14, 36, 49, 56, 60, 65, 83, 86, 90, 90, 95, 102, 110, 123, 126, 129, 136, 140, 165, 176, 178, 205, 227, 236, 252, 268, 271, 277, 297, 299, 312, 329, 351, 371, 371, 373, 389, 401, 413, 413, 446, 457, 540, 555, 558, 625, 627, 647, 656, 657, 734, 783, 843, 848], "q = (1/2, 0, 1/2)": [-134, -134, -4, -4, 44, 44, 58, 58, 61, 61, 80, 80, 91, 91, 94, 94, 131, 131, 145, 145, 151, 151, 154, 154, 175, 175, 183, 183, 198, 198, 263, 263, 264, 264, 266, 266, 352, 352, 368, 368, 380, 380, 392, 392, 438, 438, 445, 445, 552, 552, 591, 591, 621, 621, 665, 665, 752, 752, 832, 832], "q = (0, 1/2, 1/2)": [-111, -111, -89, -89, -4, -4, 34, 34, 54, 54, 69, 69, 71, 71, 73, 73, 86, 86, 100, 100, 118, 118, 154, 154, 183, 183, 212, 212, 227, 227, 271, 271, 298, 298, 303, 303, 308, 308, 320, 320, 384, 384, 387, 387, 417, 417, 448, 448, 548, 548, 575, 575, 638, 638, 656, 656, 778, 778, 847, 847], "q = (1/2, 0, 0)": [-94, -94, -48, -48, 23, 23, 58, 58, 61, 61, 73, 73, 77, 77, 97, 97, 111, 111, 112, 112, 124, 124, 167, 167, 186, 186, 193, 193, 214, 214, 268, 268, 285, 285, 296, 296, 333, 333, 355, 355, 370, 370, 385, 385, 418, 418, 442, 442, 550, 550, 589, 589, 625, 625, 649, 649, 793, 793, 834, 834], "q = (1/2, 1/2, 0)": [-83, -83, -55, -55, 27, 27, 59, 59, 64, 64, 72, 72, 72, 72, 86, 86, 98, 98, 113, 113, 122, 122, 158, 158, 188, 188, 214, 214, 214, 214, 280, 280, 293, 293, 298, 298, 329, 329, 330, 330, 369, 369, 382, 382, 426, 426, 432, 432, 558, 558, 565, 565, 635, 635, 650, 650, 804, 804, 835, 835], "q = (1/2, 1/2, 1/2)": [-83, -83, -42, -42, 31, 31, 63, 63, 64, 64, 67, 67, 98, 98, 99, 99, 121, 121, 129, 129, 144, 144, 150, 150, 177, 177, 199, 199, 199, 199, 266, 266, 266, 266, 311, 311, 338, 338, 347, 347, 379, 379, 380, 380, 434, 434, 447, 447, 556, 556, 572, 572, 641, 641, 664, 664, 765, 765, 832, 832]}, "dispersion_cm-1": {"(ζ, 0, 0)": {"ζ = 0": [-163, -148, -141, -113, 0, 0, 0, 18, 41, 60, 63, 76, 88, 89, 91, 98, 100, 102, 105, 119, 120, 145, 147, 149, 156, 162, 174, 180, 205, 209, 240, 263, 268, 278, 278, 317, 344, 345, 360, 371, 381, 385, 388, 395, 410, 411, 434, 458, 540, 552, 577, 607, 624, 638, 651, 657, 742, 791, 833, 844], "ζ = 1/4*": [-144, -113, -105, -105, 14, 44, 47, 53, 59, 63, 70, 77, 86, 87, 94, 95, 102, 107, 120, 121, 134, 142, 145, 147, 164, 174, 188, 192, 202, 204, 265, 269, 269, 279, 294, 304, 329, 349, 358, 358, 370, 381, 391, 392, 406, 423, 431, 454, 543, 553, 581, 600, 623, 633, 648, 654, 763, 795, 832, 842], "ζ = 1/2": [-94, -94, -48, -48, 23, 23, 58, 58, 61, 61, 73, 73, 77, 77, 97, 97, 111, 111, 112, 112, 124, 124, 167, 167, 186, 186, 193, 193, 214, 214, 268, 268, 285, 285, 296, 296, 333, 333, 355, 355, 370, 370, 385, 385, 418, 418, 442, 442, 550, 550, 589, 589, 625, 625, 649, 649, 793, 793, 834, 834]}, "(0, ζ, 0)": {"ζ = 0": [-163, -148, -141, -113, 0, 0, 0, 7, 18, 41, 63, 76, 88, 89, 89, 98, 100, 102, 105, 120, 123, 143, 147, 149, 156, 164, 174, 180, 205, 209, 230, 240, 268, 278, 278, 325, 342, 344, 360, 367, 371, 388, 395, 410, 411, 412, 434, 458, 540, 552, 554, 607, 638, 651, 656, 657, 742, 783, 833, 844], "ζ = 1/4*": [-149, -147, -142, -93, -39, 19, 30, 37, 42, 60, 69, 72, 78, 89, 92, 93, 96, 102, 103, 125, 131, 135, 137, 147, 157, 170, 174, 182, 206, 210, 232, 243, 266, 277, 281, 327, 328, 347, 348, 364, 380, 383, 389, 406, 414, 423, 431, 453, 542, 552, 558, 595, 641, 649, 656, 657, 753, 781, 835, 843], "ζ = 1/2": [-144, -144, -105, -105, 17, 17, 34, 34, 60, 60, 63, 63, 78, 78, 90, 90, 102, 102, 115, 115, 129, 129, 134, 134, 178, 178, 181, 181, 208, 208, 240, 240, 270, 270, 296, 296, 335, 335, 354, 354, 380, 380, 396, 396, 423, 423, 440, 440, 547, 547, 574, 574, 646, 646, 656, 656, 771, 771, 839, 839]}, "(0, 0, ζ)": {"ζ = 0": [-163, -148, -141, -113, 0, 0, 0, 7, 18, 41, 60, 63, 76, 88, 89, 91, 98, 100, 102, 120, 123, 123, 149, 151, 156, 162, 174, 180, 205, 209, 230, 240, 263, 268, 278, 325, 342, 345, 360, 371, 385, 388, 394, 395, 410, 411, 442, 458, 540, 552, 554, 624, 638, 651, 656, 657, 718, 769, 844, 846], "ζ = 1/4*": [-154, -127, -122, -95, -32, 8, 34, 35, 50, 53, 62, 66, 73, 88, 89, 97, 99, 106, 116, 119, 123, 134, 135, 151, 154, 154, 159, 200, 219, 226, 233, 261, 265, 271, 294, 311, 325, 348, 356, 365, 373, 377, 398, 406, 406, 410, 445, 458, 540, 554, 555, 624, 633, 649, 656, 657, 727, 774, 844, 847], "ζ = 1/2": [-135, -98, -97, -85, -40, 14, 14, 36, 49, 56, 60, 65, 83, 86, 90, 90, 95, 102, 110, 123, 126, 129, 136, 140, 165, 176, 178, 205, 227, 236, 252, 268, 271, 277, 297, 299, 312, 329, 351, 371, 371, 373, 389, 401, 413, 413, 446, 457, 540, 555, 558, 625, 627, 647, 656, 657, 734, 783, 843, 848]}}, "density_of_states": {"bin_width_cm-1": 50, "percent_of_modes": [4, 15, 11, 8, 5, 8, 6, 8, 6, 1, 1, 5, 4, 3, 0, 3, 3], "percent_imaginary": 7.5}, "mean_frequency_cm-1": null, "zero_point_energy_meV_per_atom": null, "vibrational_entropy_J_per_K_mol_atoms": null, "isochoric_heat_capacity_J_per_K_mol_atoms": null}, "ground_state": {"method": "r²SCAN", "program": "our DFT code", "energy_above_hull_meV_per_atom": 63, "magnetic_order": "none"}, "notes_on_the_results": {"notes": ["There are imaginary modes at 8 of the 8 wavevectors that were calculated. The lowest calculated mode is 163i cm⁻¹ at Γ. It has 100% of its kinetic energy on O. O moves furthest. So the crystal would distort at 0 K, unless zero-point motion prevents it. Heat can make such a structure stable, which harmonic phonons can't show.", "The sums over the modes don't count as values, since they need every mode to be real. With every imaginary mode, which is 7.5% of all, taken as a real one of the same size, the sums over the zone give a mean frequency of 295 cm⁻¹, a zero-point energy of 54.8 meV per atom, and at 298 K an entropy of 27.7 and a heat capacity of 20.3 J/(K·mol of atoms). The lowest gap in the spectrum runs from 458 to 540 cm⁻¹.", "The remaining notes are on the crystal's structure and ground state.", "The crystal's relaxation began in space group Pmm2 with 20 atoms in the primitive cell, and ended within 0.03 Å of the higher symmetry of space group Pmmn.", "The crystal lies 63 meV per atom above another structure of this formula, a measured one (COD 1536764) in space group P2_1/c."]}, "run_times": {"this_property": ["Our DFT code, r²SCAN single point (20 atoms, 128 k-points): 38 s on 4 vCPUs (AMD EPYC).", "Our DFT code, r²SCAN single point, 82 runs: from 14 s (20 atoms, 128 k-points) to 77 s (40 atoms, 64 k-points) on 16 vCPUs (AMD EPYC), summing to 53 min.", "Our DFT code, r²SCAN DFPT permittivity and Born charges with their ground state (20 atoms, 72 k-points, further k-points of its own for the field's response): 26 s on 16 vCPUs (AMD EPYC).", "phonopy, phonon spectrum and thermal properties from given force constants (20 atoms): 9 s on 4 vCPUs (Intel Xeon).", "phonopy, phonon density of states from given force constants (20 atoms): 2 s on 4 vCPUs (Intel Xeon).", "phonopy, phonon dispersion from given force constants (20 atoms): 2 s on 4 vCPUs (Intel Xeon).", "Together these used 14 vCPU-hours."]}}